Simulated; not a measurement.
{"formula": "Na2HfTe3", "space_group": "C2/m", "property": "refractive index and optical absorption", "method": {"name": "r²SCAN+rVV10 by independent particles, moved to HSE06's gap, without excitons, local fields, phonons or spin–orbit coupling", "program": "dft", "known_error": "In our tests on 54 crystals with direct gaps over 1.2 eV, it missed the refractive index measured below the gap by 3% on average, while Abbe numbers were about a quarter too high, and absorption near the edge was often only half the measured."}, "notes": ["If p, d or f levels of Te form a band edge, spin–orbit coupling mixes them, which can brighten a weak or forbidden transition, though not one that parity forbids, and can shrink the spread between polarisations.", "The onsets share the error of HSE06's gap. In our tests on 150 semiconductors to which it gave 1 to 4 eV, HSE06 missed the measured gap by 0.3 eV on average, and was up to about 1 eV too narrow in ionic ones.", "Coordinates of k are in the reciprocal axes of the conventional cell.", "The remaining notes are on the crystal's structure and ground state.", "Without spin–orbit coupling, a narrow gap in r²SCAN+rVV10 of a compound of Sb, Te, Hg or Tl can be too wide as well as too narrow.", "With spin–orbit coupling a gap in r²SCAN+rVV10 is usually too narrow, so it needn't be nearer the real one than the gap without."], "caution": "Some of these results are doubtful; see the notes after them.", "values": {"refractive_index_at_long_wavelengths": 2.87, "electronic_permittivity": 8.26, "refractive_index_at_589_nm": 4.25, "refractive_index_at_589_nm_by_polarisation": {"nearly perpendicular to the ab plane": 3.56, "along b": 4.51, "at 3° from a": 4.62}, "birefringence_at_long_wavelengths": 0.26, "birefringence_at_589_nm": 1.065, "abbe_number": null, "onset_of_direct_absorption_at_1_per_μm_eV": 1.96, "onset_above_band_gap_eV": 0.41, "onset_of_direct_absorption_at_10_per_μm_eV": 2.08, "direct_absorption_at_589_nm_per_μm": 12, "efficiency_of_an_ideal_solar_cell_0.5_μm_thick_by_direct_absorption_percent": 18.2}, "structure": {"cell": {"a": 7.418, "b": 12.875, "c": 7.749, "beta": 108.75}, "sites": [["Na", "2a", 0, 0, 0], ["Na", "2d", 0, 0.5, 0.5], ["Na", "4g", 0, 0.3451, 0], ["Hf", "4h", 0, 0.1696, 0.5], ["Te", "4i", 0.2157, 0, 0.7223], ["Te", "8j", 0.2434, 0.1798, 0.2722]], "relaxed_in": "r²SCAN+rVV10", "starting_structure": "a calculated one, made by putting other elements into a structure from the Materials Project or the Crystallography Open Database and relaxing it with the learned potential PET-OMat"}, "ground_state": {"method": "r²SCAN+rVV10", "program": "dft", "energy_above_hull_meV_per_atom": 0, "magnetic_order": "none"}, "notes_on_the_results": {"notes": ["Every transition is moved up by 0.35 eV, which makes the least direct gap 1.76 eV, as in HSE06. The band gap in HSE06 is 1.55 eV, and without phonons nothing is absorbed between the two.", "The transition across r²SCAN+rVV10's least direct gap, at the zone-boundary point k = (0, 1, 0), is forbidden or nearly so: its Kane energy 2|p|²/m is under 0.01 eV. The first transition at that point whose mean Kane energy is 1 eV or more lies 0.17 eV higher.", "Some polarisation reaches 1 per μm at 1.93 eV, and at 2.02 eV all of them do, a spread of 0.09 eV. The first polarisation lies at 20° from a and the last nearly perpendicular to the ab plane, 75° apart.", "Up to 9 eV, the mean ε₂, smoothed by 0.1 eV, has peaks of 11 at 2.3 eV, 11 at 3.0 eV, 8.1 at 5.2 eV and 7.8 at 6.6 eV.", "Light of 589 nm lies above the direct gap, so the index there is the real part of a complex one, which we haven't tested and which can change fast with the wavelength. The mean index doesn't rise from 656 nm to 486, where it is 3.62 and 2.97, so it has no Abbe number.", "Sunlight (AM1.5G) offers 27.4 mA/cm² above the band gap of 1.55 eV, of which a film 500 nm thick on a mirror, with no reflection at its front, absorbs 16.0 by direct transitions. With only the radiative loss of a perfect absorber with that gap, a film's efficiency would be 18.2%.", "Spin–orbit coupling, which is left out, narrows the least direct gap by 0.09 eV, and may move the onsets by as much. A solar cell's efficiency could be far from this one."]}, "run_times": {"this_property": ["HSE06 single point with band energies (12 atoms, 45 k-points, bands at 8 k-points): 34 s on 16 vCPUs (AMD EPYC).", "r²SCAN+rVV10 single point with independent-particle optics (12 atoms, 60 k-points, 30-point k-mesh for the optics, 164 bands, k·p interpolation between the k-points): 3.7 min on 4 vCPUs (Intel Xeon).", "r²SCAN+rVV10 single point with independent-particle optics (12 atoms, 60 k-points, 1 k-point for the optics, 30 empty bands): 68 s on 4 vCPUs (Intel Xeon).", "Together these used 28 vCPU-minutes."]}}